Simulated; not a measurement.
{"formula": "Cs2NaErCl6", "space_group": "Fm-3m", "property": "point defect", "of": {"defect": "Er on Na's site"}, "method": {"name": "r²SCAN+rVV10 supercell at one k-point, searched from several starting structures in PBEsol, corrected for its size, and set against HSE06's band edges, with the 4f electrons of Er held in the core, as many as Er³⁺ has", "program": "VASP 6.6.1, with our DFT code for the band edges and the permittivity, and pydefect 0.10.1 for the correction", "known_error": "This sort of defect wasn't checked systematically, but donors' levels deeper than 0.1 eV were 0.4 eV from measured ones on average, and anion vacancies' 0.6 eV; any level at which the 4f shell of Er gains or loses an electron is missing, and so is any charge that needs one; formation energies were 0.5 eV off for Schottky and Frenkel pairs, nearly all in halides, and a like calculation of neutral oxygen vacancies was 0.8 eV off."}, "notes": ["Charges from +2 to −4 were calculated, in a supercell of 50 atoms whose images lie 10.6 Å apart. There, at one mean-value k-point, away from Γ, VASP relaxed 27 defect structures with PBEsol, and then, with r²SCAN+rVV10, the best at each charge that the defect held. A relaxation stops, often at its first step in the second functional, once it is predicted to gain under 4 meV more in the first or 8 meV in the second, and that gain is counted. One that runs out of steps may have up to 50 meV left. The size correction (after Kumagai and Oba) uses a static permittivity of 7.1.", "The remaining notes are on the crystal's structure and ground state.", "Er is calculated as trivalent, with its 4f electrons held in the core, so their moment and levels are left out. Its PAW file is pslibrary's, regenerated with an added f projector that was set by agreement with VASP.", "The gap in r²SCAN+rVV10 is usually too narrow, but the 4f levels that are left out, above all Pr's and Tb's, can really lie inside a wide gap, and make the real one narrower still."], "caution": "Some of these results are doubtful; see the notes after them.", "values": {"host_band_gap_eV": 6.71, "stable_charges": [2, 1, 0, -1], "transition_levels": [{"charges": "+2/+1", "above_valence_band_eV": 5.0, "below_conduction_band_eV": 1.72}, {"charges": "+1/0", "above_valence_band_eV": 5.76, "below_conduction_band_eV": 0.96}, {"charges": "0/-1", "above_valence_band_eV": 6.26, "below_conduction_band_eV": 0.46}], "formation_energy_with_fermi_level_at_valence_band_top_eV": {"+2": -8.68, "+1": -3.68, "0": 2.08, "-1": 8.33, "-2": 15.33}, "formation_energy_with_fermi_level_in_mid_gap_eV": -1.96, "growth_for_these_energies": {"favours_the_defect": "most", "chemical_potentials_from_elements_at_0_K_eV": {"Er": 0.0, "Na": -0.87}, "in_equilibrium_with": ["elemental Er", "solid Cs₃Er₂Cl₉ (structure by analogy)"]}, "opposite_growth": {"chemical_potentials_from_elements_at_0_K_eV": {"Er": -8.23, "Na": -3.09}, "in_equilibrium_with": ["Cl₂ gas at 1000 K and 1 bar", "solid NaCl from the Materials Project", "solid CsCl from the Materials Project"], "adds_to_formation_energy_eV": 6.01}, "unpaired_electrons_outside_4f_shells": {"+2": 0, "+1": 1, "0": 2, "-1": 3}, "capture_of_a_carrier": {"charge_before": 1, "captures": "hole", "zero_phonon_line_eV": 5.0, "relaxation_energy_eV": 0.64, "mean_phonon_energy_meV": 33, "huang_rhys_factor": 19.7, "classical_barrier_to_nonradiative_capture_eV": 7.35, "emission_peak_if_radiative_eV": 4.35, "emission_width_at_300_K_eV": 0.46}}, "structure": {"cell": {"a": 10.59}, "sites": [["Cs", "8c", 0.25, 0.25, 0.25], ["Na", "4a", 0, 0, 0], ["Er", "4b", 0.5, 0.5, 0.5], ["Cl", "24e", 0.2555, 0, 0]], "relaxed_in": "r²SCAN+rVV10", "starting_structure": "a calculated one from the Materials Project"}, "ground_state": {"method": "r²SCAN+rVV10", "program": "our DFT code", "energy_above_hull_meV_per_atom": 0, "magnetic_order_without_4f_moments": "none"}, "notes_on_the_results": {"notes": ["Aligned by the mean electrostatic potential, HSE06's valence-band top lies 0.56 eV below r²SCAN+rVV10's, and its conduction-band bottom 0.31 eV above r²SCAN+rVV10's, whose gap is 5.85 eV with the supercell's settings. The 4f electrons of Er are held in the core, so any band edge, level or trapping that they would bring is left out. Unless it is said below, a deep level stays put while those edges move, so its depth changes by that edge's shift.", "At a charge of +2, it has 6 Cl at 2.60 to 2.62 Å, where Na had 6 Cl at 2.71 Å. At a charge of +1, with one unpaired electron and 64% of the atoms' spin on one Er, it has 6 Cl at 2.63 to 2.66 Å, where Na had 6 Cl at 2.71 Å. At a charge of 0, with two unpaired electrons and 50% of the atoms' spin on one Er, it has 6 Cl at 2.67 Å, where Na had 6 Cl at 2.71 Å. At a charge of −1, with three unpaired electrons and 58% of the atoms' spin on two Er, it has 6 Cl at 2.67 Å, where Na had 6 Cl at 2.71 Å.", "At a charge of +1 the defect can capture a hole from the valence-band top, which frees 5.00 eV. The atoms then move, by 2.8 amu^½ Å in mass-weighted distance, and give 0.64 eV to phonons, so the emission peaks at 4.35 eV. Of that relaxation, 0.38 eV is the correction for the cell's size, mostly for the ions' polarisation beyond it. The motion and its forces are only those within the cell. By the forces that set off that motion, the phonons' mean energy is 33 meV, and so the Huang–Rhys factor is 20. That makes the band 0.34 eV wide at half its height in the cold, and 0.46 eV at 300 K. The two states' parabolas cross 7.3 eV up, which is the classical barrier to capture without light. Any error in HSE06's gap passes into these energies. Stiff modes rule the phonons' mean energy, so the Huang–Rhys factor is a lower bound. This isn't the light of a transition within Er's own d or f shells, which wasn't calculated. The hole is taken from its band's edge, though by this method it first traps itself in this crystal, by 0.93 eV, which would lower the zero-phonon line by as much. In our tests in GaN, this method's emission peaks were 0.15 to 0.9 eV too low.", "These numbers aren't settled, and are only for information. With the Fermi level at the valence-band top, the formation energy came out at 22.68 eV at a charge of −3.", "With the Fermi level at the valence-band top, the formation energy is 30.58 eV at a charge of −4. By these runs that charge is never stable, and in a larger cell the defect may not keep it.", "Cl₂ is taken as no richer than at 1000 K and 1 bar, and all else is at 0 K. With the Fermi level less than 4.34 eV above the valence-band top its energy is below zero, so it would form until it had pushed the Fermi level back.", "By this method, the last electron at a charge of −1 is bound hardly more deeply, if at all, than one that traps itself in the perfect crystal, which gains 0.45 eV with its self-interaction avoided. So it may belong or pass to the host, and that charge may not be stable. Each charge's spin was chosen at a k-point that splits degenerate levels, and in PBEsol unless another came close there, so a higher one may be the true one. Only the nearest neighbours are listed, so longer bonds may be left out. HSE06 often makes so wide a gap too narrow, by a few tenths of an eV or, in the widest, by over 2 eV, so levels may lie further from one edge or both than is given, and one just inside the true gap may be missed. The edges' error also passes into the formation energies of charged states, and of those with a shallow or localised carrier."]}, "run_times": {"this_property": ["Our DFT code, r²SCAN single point, 2 runs (10 atoms): 7 s (3×3×3 k-mesh) and 7 s (5×5×5 k-mesh) on 4 vCPUs (AMD EPYC).", "Our DFT code, r²SCAN single point with band energies, 3 runs (10 atoms): from 7 s (3×3×3 k-mesh, bands at 2 k-points) to 10 s (3×3×3 k-mesh, bands at 20 k-points) on 4 vCPUs (AMD EPYC), summing to 26 s.", "Our DFT code, HSE06 single point (10 atoms, 16 k-points): 16 s on 16 vCPUs (AMD EPYC).", "Our DFT code, r²SCAN DFPT Γ-point phonons, permittivity and Born charges with their ground state (10 atoms, 3×3×3 k-mesh, 4×4×4 k-mesh for the field's response in a reduced basis, 10×10×10 k-mesh for the sum of the electric susceptibility): 4.0 min on 4 vCPUs (AMD EPYC).", "pydefect, finite-size charge corrections, 33 runs: 2 to 4 s each on 4 vCPUs, summing to 81 s.", "Its runs, timed or not, include those on the perfect crystal, and any on an element, but not those behind its hull of competing phases."]}}